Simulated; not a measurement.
{"formula": "ZnO", "space_group": "P6_3mc", "property": "electronic permittivity and Born charges", "method": {"name": "HSE06 perturbation theory, with the ions held, on the structure from r²SCAN", "program": "dft", "known_error": "In our tests of HSE06 on 19 crystals without moments, the electronic permittivity was typically 2% from the measured one, and at worst 35% too low."}, "notes": ["The indices and the reflectance, at normal incidence, hold well below the gap and above the vibrations, and the polarisability is by Clausius and Mossotti's relation. A single permittivity is a mean over directions, and the single index and the reflectance follow from the mean electronic permittivity. The principal indices are listed lowest first, and the birefringence is their spread.", "Tensors have x along a and y in the plane of a and b, and a Born tensor is that of the atom at its site's listed position, with a row for each direction of the field.", "The structure's stability wasn't tested in HSE06.", "The remaining notes are on the crystal's structure and ground state.", "The gap of an oxide of Zn, Cd, In or tetravalent Sn in r²SCAN is often half the real one."], "caution": "Some of these results are doubtful; see the notes after them.", "values": {"electronic_permittivity": 3.73, "refractive_index": 1.93, "principal_refractive_indices": [1.927, 1.927, 1.943], "birefringence": 0.016, "reflectance_below_the_gap": 0.101, "electronic_polarisability_Å3_per_formula_unit": 2.69, "electronic_permittivity_tensor": [[3.71, 0, 0], [0, 3.71, 0], [0, 0, 3.78]], "born_charges_e": [{"site": "Zn", "mean": 2.09, "tensor": [[2.07, 0, 0], [0, 2.07, 0], [0, 0, 2.12]]}, {"site": "O", "mean": -2.09, "tensor": [[-2.07, 0, 0], [0, -2.07, 0], [0, 0, -2.12]]}]}, "measured": ["The measured electronic permittivity is 3.72, along c, by spectroscopic ellipsometry (quoted by Galdámez-Martinez et al., Nanomaterials, 2020).", "The measured electronic permittivity is 3.68, in the basal plane, by spectroscopic ellipsometry (quoted by Galdámez-Martinez et al., Nanomaterials, 2020).", "The measured refractive index is 1.933, for light of 2,000 nm polarised along c, by minimum deviation in a prism, on a single crystal (Bond, Journal of Applied Physics, 1965).", "The measured refractive index is 1.92, for light of 2,000 nm polarised in the basal plane, by minimum deviation in a prism, on a single crystal (Bond, Journal of Applied Physics, 1965).", "An index that is measured with visible or near-infrared light lies above its long-wavelength limit, and the more so the nearer the light is to the gap.", "Measured: electronic permittivity 3.72 (wurtzite, low temperature).", "Measured: electronic permittivity 3.72 (2H).", "Measured: electronic permittivity 3.75 (wurtzite).", "Measured: refractive index 2.029 (wurtzite, one of two listed values).", "Measured: refractive index 2 (visible).", "Measured: refractive index 2.01 (approximate).", "Measured: size of the birefringence 0.016 (zincite, at 589 nm, uniaxial positive).", "Measured: size of the birefringence 0.016 (zincite, at 589 nm, natural crystal, 99.63% ZnO)."], "structure": {"cell": {"a": 3.236, "c": 5.21}, "sites": [["Zn", "2b", "1/3", "2/3", 0], ["O", "2b", "1/3", "2/3", 0.3798]], "relaxed_in": "r²SCAN", "starting_structure": "a measured one from the Crystallography Open Database"}, "ground_state": {"method": "r²SCAN", "program": "dft", "energy_above_hull_meV_per_atom": 0, "magnetic_order": "none"}, "notes_on_the_results": {"notes": ["Where the gap without exact exchange is narrow or closed, as it is here, HSE06's electronic permittivity can be far off."]}, "run_times": {"this_property": ["HSE06 single point (4 atoms, 245 k-points): 34 s on 16 vCPUs (Intel Xeon).", "HSE06 DFPT permittivity and Born charges with their ground state (4 atoms, 245 k-points, 384-point k-mesh for the field's response in a reduced basis, 48-point k-mesh for the exact exchange in that response): 1.8 min on 16 vCPUs (Intel Xeon).", "Together these used 38 vCPU-minutes."]}}